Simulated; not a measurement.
{"formula": "Sr2ZnTe2F2", "space_group": "P-4m2", "property": "Bader charges", "method": {"name": "r²SCAN, with Bader's analysis of the density", "program": "our DFT code", "known_error": "In our tests on over 100 crystals, our DFT code's and VASP's mean charges of an element differed by 0.01 e in the median, and by about 0.3 e at most, in perchlorates, where our DFT code's match a calculation with all the electrons."}, "notes": ["A Bader charge is not an oxidation state: in a salt it's usually smaller, and in an alloy it also counts how the atoms share the space.", "Our own script averages the atoms' charges, and gives any maximum of the density on a bond between two like atoms of a non-metal or metalloid to those atoms.", "The values leave out spin–orbit coupling.", "The remaining notes are on the crystal's structure and ground state.", "The gap in r²SCAN is typically 20 to 30% too narrow, by our tests.", "With spin–orbit coupling a gap in r²SCAN is usually too narrow, so it needn't be nearer the real one than the gap without."], "structure": {"cell": {"a": 4.24, "c": 9.348}, "sites": [["Sr", "2g", 0, 0.5, 0.3569], ["Zn", "1a", 0, 0, 0], ["Te", "2g", 0, 0.5, 0.8273], ["F", "1c", 0.5, 0.5, 0.5], ["F", "1d", 0, 0, 0.5]], "relaxed_in": "r²SCAN", "starting_structure": "a calculated one from the Open Quantum Materials Database"}, "values": {"mean_charges_e": {"Sr": 1.62, "Zn": 0.59, "Te": -1.04, "F": -0.88}, "mean_basin_volumes_Å3": {"Sr": 18.0, "Zn": 16.6, "Te": 43.1, "F": 14.6}}, "ground_state": {"method": "r²SCAN", "program": "our DFT code", "energy_above_hull_meV_per_atom": 26, "magnetic_order": "none"}, "run_times": {"this_property": ["Our DFT code, r²SCAN single point with Bader charges (7 atoms, 256 k-points): 14 s on 4 vCPUs (AMD EPYC)."]}}